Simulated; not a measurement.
{"formula": "CuInGeSe4", "space_group": "I-4", "property": "orbital make-up of the electronic states", "method": {"name": "r²SCAN+rVV10, with Löwdin's projections of the states", "program": "our DFT code", "known_error": "In our tests on 61 crystals, our DFT code and VASP agreed within 0.05 eV on a centre and 1 point on a share nine times in ten, but another choice of orbitals often changes a share by 10 to 60% of itself, and typically moves a centre by 0.1 eV, or by 0.3 for an early metal's d and 0.7 for a metal's p."}, "notes": ["Our DFT code projects the states on free atoms' orbitals, made orthogonal by Löwdin's method, and our own script averages over energy, so counts and shares are approximate.", "A shell's centre is the mean energy of the middle 80% of its filled states, over all its element's atoms, and its marks are the means around their 10% and 90% points. Its count includes its share of the bonds, so a formally empty shell has one too.", "Energies are from the valence-band top, and states are counted down to −12 eV, or −17 for In 5s, In 5p, Ge 4s, Ge 4p and Se 4p. A shell may have gaps between its marks, so its centre is a mean and needn't be a level. Weight in a distant band can pull a mark far out, and the centre too.", "The shares of the highest filled and the lowest empty state are means over any states that are degenerate with them. Those within 0.3 eV can differ, since a flatter band nearby can outweigh that state.", "The rest of the states lies in shells that aren't named, such as most elements' outer s, or in no orbital, as between the atoms. Most metals' empty p shells aren't projected on, so their neighbours' counts and shares take in part of that weight.", "These states are calculated without spin–orbit coupling, which would split In 5p and Se 4p.", "The remaining notes are on the crystal's structure and ground state.", "r²SCAN+rVV10 puts Cu's and Ag's filled d levels too high, so such a compound's gap is typically 0.6 to 1.1 eV too narrow, and can close."], "structure": {"cell": {"a": 5.744, "c": 10.655}, "sites": [["Cu", "2a", 0, 0, 0], ["In", "2b", 0, 0, 0.5], ["Ge", "2c", 0, 0.5, 0.25], ["Se", "8g", 0.2372, 0.232, 0.137]], "relaxed_in": "r²SCAN+rVV10", "starting_structure": "a calculated one from the Materials Project"}, "values": {"filled_shells": {"Cu 3d": {"electrons_per_atom": 9.8, "centre_eV": -1.59, "lower_mark_eV": -3.1, "upper_mark_eV": -0.5}, "In 5s": {"electrons_per_atom": 1.0, "centre_eV": -6.4, "lower_mark_eV": -12.8, "upper_mark_eV": -3.2}, "In 5p": {"electrons_per_atom": 1.6, "centre_eV": null, "lower_mark_eV": null, "upper_mark_eV": -1.4}, "Ge 4s": {"electrons_per_atom": 1.3, "centre_eV": -9.75, "lower_mark_eV": -14.4, "upper_mark_eV": -6.4}, "Ge 4p": {"electrons_per_atom": 2.2, "centre_eV": null, "lower_mark_eV": null, "upper_mark_eV": -2.3}, "Se 4p": {"electrons_per_atom": 4.5, "centre_eV": -3.04, "lower_mark_eV": -5.9, "upper_mark_eV": -0.7}}, "shares_within_0.3_eV_of_the_valence_band_top_percent": {"Se 4p": 57, "Cu 3d": 37, "In 5p": 1, "Ge 4p": 1, "the rest": 3}, "shares_within_0.3_eV_of_the_conduction_band_bottom_percent": {"Se 4p": 43, "Ge 4s": 16, "In 5s": 14, "Cu 3d": 1, "In 5p": 1, "the rest": 25}, "shares_of_the_highest_filled_state_percent": {"Se 4p": 60, "Cu 3d": 36, "the rest": 4}, "shares_of_the_lowest_empty_state_percent": {"Se 4p": 37, "In 5s": 17, "Ge 4s": 16, "the rest": 30}}, "ground_state": {"method": "r²SCAN+rVV10", "program": "our DFT code", "energy_above_hull_meV_per_atom": 0, "magnetic_order": "none"}, "notes_on_the_results": {"notes": ["Part of In 5p lies far down, among the s bands, which pull its lower mark down to −13.7 eV, and can pull its centre too, which comes out at −5.68 eV, so neither is given as a value.", "Part of Ge 4p lies far down, among the s bands, which pull its lower mark down to −13.3 eV, and can pull its centre too, which comes out at −5.84 eV, so neither is given as a value."]}, "run_times": {"this_property": ["Our DFT code, r²SCAN+rVV10 single point with density of states (7 atoms, 5×5×5 k-mesh, 11×11×11 k-mesh for the density of states): 24 s on 16 vCPUs (AMD EPYC)."]}}